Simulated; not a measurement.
{"material": "amorphous Si₈₁La₁₀B₉ oxynitride with 77% N", "nominal_atomic_percent": {"B": 3.79, "La": 4.21, "N": 44.59, "O": 13.32, "Si": 34.1}, "how_its_cells_were_made": "The learned potential PET-MAD-S 1.6 cooled 6 melts of about 101 atoms (starting temperature 4000 to 4300 K) at 110 to 120 K/ps, with its pressure corrected to DFT's, to 45% of their starting temperature, and then to 300 K in a few ps. VASP, in r²SCAN+rVV10 without spin, then relaxed each glass's atoms and volume at 0 K. Springs kept the hot anions from pairing. So fast a quench leaves more disorder than a real glass has, and the composition may really crystallise or unmix.", "cell": "Number 4 of 6. One cell's values scatter about the glass's.", "atoms_in_the_cell": {"B": 4, "La": 4, "N": 44, "O": 14, "Si": 34}, "structure": {"method": "A learned potential's quench, last relaxed in r²SCAN+rVV10 by our DFT code.", "cubic_cell_side_angstrom": 10.811, "positions_angstrom": {"B": [[0.79, 10.31, 2.45], [5.95, 3.04, 1.91], [6.75, 9.21, 5.49], [6.07, 10.1, 0.29]], "La": [[4.65, 2.86, 10.2], [0.83, 10.29, 5.68], [3.71, 6.28, 5.07], [3.81, 2.3, 4.06]], "N": [[9.87, 2.81, 1.08], [1.37, 2.58, 3.19], [2.29, 4.16, 5.4], [5.47, 9.46, 6.12], [0.57, 9.07, 3.2], [2.66, 7.71, 1.83], [9.22, 8.88, 1.48], [8.61, 7.2, 9.95], [3.36, 0.61, 5.66], [7.76, 0.02, 2.73], [6.54, 7.75, 8.09], [8.05, 4.01, 5.13], [10.59, 4.72, 4.11], [6.3, 5.81, 3.5], [6.62, 8.67, 4.08], [8.53, 4.93, 2.13], [4.24, 1.42, 8.32], [7.09, 0.21, 8.29], [4.52, 9.48, 8.69], [9.12, 4.46, 9.42], [7.03, 2.73, 9.97], [9.41, 2.35, 3.59], [2.28, 5.91, 0.09], [8.91, 6.67, 7.41], [9.79, 0.65, 6.77], [8.96, 7.13, 3.68], [2.38, 5.25, 3.04], [0.07, 6.58, 2.08], [2.13, 8.61, 10.02], [7.32, 1.22, 5.32], [10.58, 0.38, 2.0], [6.74, 6.4, 5.73], [6.95, 8.99, 10.54], [6.94, 6.99, 1.29], [10.54, 3.45, 6.54], [2.05, 10.35, 7.74], [8.04, 9.42, 6.09], [5.52, 9.49, 1.51], [1.56, 2.06, 7.35], [5.56, 3.63, 5.4], [7.12, 2.62, 2.61], [7.79, 2.65, 7.43], [5.78, 0.49, 10.42], [3.2, 8.82, 4.43]], "O": [[6.0, 4.32, 1.25], [2.02, 4.67, 8.13], [4.77, 2.4, 1.79], [10.69, 8.41, 6.28], [0.26, 6.27, 9.14], [5.12, 10.8, 3.81], [8.49, 0.42, 0.08], [9.06, 9.15, 8.39], [2.17, 10.48, 2.37], [6.79, 5.04, 8.23], [4.56, 7.3, 10.73], [10.17, 2.05, 9.13], [0.84, 3.88, 10.29], [4.0, 7.32, 7.06]], "Si": [[2.8, 9.42, 8.83], [2.92, 7.53, 0.13], [9.0, 10.6, 1.51], [1.49, 3.71, 6.82], [1.43, 4.17, 3.9], [7.37, 1.08, 9.84], [10.57, 1.95, 7.51], [7.84, 1.43, 3.71], [6.26, 9.93, 2.99], [5.35, 0.18, 8.68], [7.28, 7.14, 4.19], [8.21, 7.89, 0.57], [8.11, 0.34, 6.76], [7.7, 3.7, 8.71], [2.37, 8.91, 2.98], [1.77, 6.19, 1.81], [6.61, 4.86, 4.91], [5.09, 8.42, 7.48], [9.25, 8.38, 6.92], [4.21, 10.06, 5.07], [2.9, 0.96, 7.33], [5.75, 7.99, 0.69], [10.13, 8.04, 2.68], [9.48, 6.1, 8.98], [1.41, 5.23, 9.58], [9.76, 5.71, 3.04], [8.65, 3.27, 2.17], [6.92, 5.46, 1.97], [7.22, 6.37, 7.36], [9.68, 3.66, 5.08], [7.02, 2.81, 5.99], [10.15, 3.29, 10.21], [10.8, 2.04, 2.42], [7.74, 8.46, 9.05]]}}, "density": {"method": "The volume that VASP's r²SCAN+rVV10 gave after the learned potential's quench.", "known_error": "It was 4% from the measured density (root mean square) in 45 oxide glasses and dense films.", "g_per_cm3": 3.15}, "thermal_conductivity": {"method": "Calculated by the harmonic theory of Allen and Feldman, in r²SCAN+rVV10 without spin, by our plane-wave PAW DFT code. That relaxed the cell's atoms again at its volume, to 0.003 eV/Å, and found its force constants by perturbation theory, at 500 eV and Γ. They were interpolated to 4×4×4 wavevectors, with the long-ranged forces of the Born charges. A mode's diffusivity sums its couplings to the others by the heat flux, and we gave that sum's delta function a Gaussian's standard deviation of 1.7 meV, which is four spacings of the lower half of the modes. The modes have Bose–Einstein statistics, and the structure is frozen at every temperature. Anharmonicity, the long free paths of sound waves, any electrons' heat and a film's interfaces are left out.", "known_error": "It usually reads low, and it failed its check on films. For about 55 bulk oxide glasses at room temperature, it gave a median 0.8 of the measured value, and 0.65 to 1.1 for eight in ten. About a quarter of those were measured as diffusivities, which we multiplied by our own heat capacities. For 19 oxide and nitride films the median was 0.8 too, but that range was 0.5 to 1.6, and it predicted the changes between one laboratory's films no better than assuming none. In–Zn and In–Ga–Zn oxides read 0.45 to 0.75, and no oxide of Hf or Zr could be checked. Other temperatures are nearly unchecked, and the cold values can be much lower still, as Si₃N₄'s was at 100 K.", "at_300_k_w_per_m_k": 0.918, "along_x_y_and_z_at_300_k_w_per_m_k": [0.704, 1.06, 0.986], "by_temperature_w_per_m_k": {"100 K": 0.357, "150 K": 0.558, "200 K": 0.712, "250 K": 0.829, "300 K": 0.918, "400 K": 1.04, "500 K": 1.11, "600 K": 1.16}}, "dielectric_response": {"method": "Perturbation theory in r²SCAN+rVV10 by our DFT code, on a shifted 2×2×2 mesh, with the ions' part from the harmonic modes at Γ. One soft mode can dominate that part in a cell.", "known_error": "These weren't themselves checked against measurements. In 356 oxide cells both constants were a median 2% above those of a method in VASP, whose static constant erred by about 25% against measured oxides. That one was 1.6 to 1.8 times too high for five of nine films with much La or Zr, and only 0.4 to 0.6 of the four highest measured constants, those of Nb₂O₅, SrTa₂O₆, LaLuO₃ and a bismuth borate.", "electronic_dielectric_constant": 3.65, "static_dielectric_constant": 8.75, "mean_born_charges_e": {"B": 2.05, "La": 3.98, "N": -2.36, "O": -1.97, "Si": 3.16}}, "run_times": ["r²SCAN+rVV10 relaxation, perturbation theory with a field and Allen–Feldman sums in our DFT code (100 atoms): 396 s on 16 vCPUs (AMD EPYC)."]}